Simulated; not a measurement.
{"formula": "LiAl(NH2)4", "space_group": "P2_1/c", "property": "point defect", "of": {"defect": "N vacancy", "site": ["N", "4e", 0.2063, 0.5404, 0.2252]}, "method": {"name": "DD-RSH-CAM supercell at one k-point, with the atoms held where r²SCAN+rVV10 left them after a search in PBEsol, and corrected for its size", "program": "VASP 6.6.1, with our DFT code for the band gap and the permittivities, and pydefect 0.10.1 for the correction", "known_error": "Seven anion vacancies' levels were 0.2 eV from measured ones on average."}, "notes": ["Charges from +3 to +1 were calculated, in a supercell of 112 atoms whose images lie 10.1 Å apart. There, at one mean-value k-point, away from Γ, VASP relaxed eight defect structures with PBEsol, and then, with r²SCAN+rVV10, the best at each charge that the defect held. A relaxation stops, often at its first step in the second functional, once it is predicted to gain under 4 meV more in the first or 8 meV in the second, and that gain is counted. One that runs out of steps may have up to 50 meV left. The size correction (after Kumagai and Oba) uses a static permittivity of 3.7 to 4.4 by axis. Of three sites it is on the one that is lowest at a charge of +3, by 0.07 and 0.30 eV in PBEsol. Its other charges were started only there, and on another site its levels may differ. Of the four sites that N has, only three were calculated.", "Only the nearest neighbours are listed, so longer bonds may be left out.", "The remaining notes are on the crystal's structure and ground state.", "The gap in r²SCAN+rVV10 is typically 20 to 30% too narrow, by our tests."], "caution": "Some of these results are doubtful; see the notes after them.", "values": {"host_band_gap_eV": 7.44, "stable_charges": [1, 0], "further_charges_may_be_stable": true, "transition_levels": [{"charges": "+1/0", "above_valence_band_eV": 5.12, "below_conduction_band_eV": 2.32}]}, "structure": {"cell": {"a": 7.173, "b": 7.07, "c": 11.601, "beta": 126.99}, "sites": [["Li", "4e", 0.1507, 0.0384, 0.3772], ["Al", "4e", 0.3631, 0.7373, 0.3569], ["N", "4e", 0.2063, 0.5404, 0.2252], ["N", "4e", 0.2578, 0.7409, 0.969], ["N", "4e", 0.2618, 0.5381, 0.75], ["N", "4e", 0.3113, 0.2382, 0.017], ["H", "4e", 0.1023, 0.6953, 0.4274], ["H", "4e", 0.1421, 0.5592, 0.6422], ["H", "4e", 0.2088, 0.5474, 0.1385], ["H", "4e", 0.2368, 0.2498, 0.5686], ["H", "4e", 0.2461, 0.115, 0.9605], ["H", "4e", 0.2525, 0.0942, 0.7633], ["H", "4e", 0.3657, 0.7203, 0.5742], ["H", "4e", 0.3913, 0.038, 0.2605]], "relaxed_in": "r²SCAN+rVV10", "starting_structure": "a calculated one from the Open Quantum Materials Database"}, "ground_state": {"method": "r²SCAN+rVV10", "program": "our DFT code", "energy_above_hull_meV_per_atom": 0, "magnetic_order": "none"}, "notes_on_the_results": {"notes": ["VASP then ran DD-RSH-CAM on two of the defect's structures and on the perfect cell, with the atoms held. Those are the states that were stable in r²SCAN or might become so, and the hybrid hasn't tested any other charge. The valence-band top is the perfect cell's highest level, moved by r²SCAN's step from its k-point to the true top, and the gap of 7.4 eV is DD-RSH-CAM's by our DFT code. DD-RSH-CAM's share of exact exchange falls from 100% at short range to 39% at long range, which is the inverse of the crystal's electronic permittivity, and is half way between at 0.4 Å.", "As the Fermi level rises through the gap, the defect's charge goes from +1 to 0. (+1/0) lies 5.12 eV above the valence-band top and 2.32 eV below the conduction-band bottom. No negative state was found to be stable in the gap (but no starting structure put a second electron into the first one's distortion).", "Counting from the valence-band top, the study from r²SCAN+rVV10's energies, in HSE06's gap of 5.0 eV, has (+1/0) at 2.80 eV. That puts (+1/0) 2.20 eV below HSE06's conduction-band bottom. That study's energy at a charge of 0 isn't plain r²SCAN's, whose self-interaction tends to spread a carrier. The trapped electron's energy is taken from its orbital, as calculated in the same structure without that carrier. Not all of that study's levels are settled.", "At a charge of +1, its 2 nearest H (at first 1.02 Å away) move by 0.4 to 0.6 Å inwards. At a charge of 0, with one unpaired electron and 41% of the atoms' spin on one Al, one H atom nearby moves 1.6 Å, into the empty site, and then has 1 H at 0.75 Å, while one other H atom moves 0.9 Å away from the site.", "With self-interaction taken out, the study in r²SCAN traps an electron 2.20 eV from the conduction-band bottom, at a charge of 0. Methods can differ by half an eV or more on such a carrier, even on one structure.", "No run was made at a negative charge, since the search stops where PBEsol shows no level of the defect's own for more electrons, so such a state isn't ruled out.", "The remaining notes are on the crystal's structure and ground state.", "Learned potentials relaxed some other structures of this formula and put them higher, and DFT didn't calculate them, so one may still be lower."]}, "run_times": {"this_property": ["Our DFT code, r²SCAN DFPT permittivity and Born charges with their ground state (56 atoms, 24 k-points, further k-points of its own for the field's response): 22 s on 16 vCPUs (Intel Xeon).", "Our DFT code, RPA@r²SCAN dielectric matrix at one q-point with its ground state (56 atoms, 2 k-points, 1,960 empty bands, 150 eV screening cutoff): 3.3 min on 16 vCPUs (Intel Xeon).", "Our DFT code, DD-RSH-CAM single point (56 atoms, 12 k-points): 92 s on 16 vCPUs (Intel Xeon).", "Our DFT code, r²SCAN single point, 2 runs (56 atoms): 7 s (96 k-points) and 12 s (24 k-points) on 16 vCPUs.", "Our DFT code, r²SCAN single point with band energies, 3 runs (56 atoms): from 5 s (24 k-points, bands at 5 k-points) to 14 s (48 k-points, bands at 4 k-points) on 16 vCPUs, summing to 28 s.", "Our DFT code, HSE06 single point (56 atoms, 12 k-points): 1.9 min on 16 vCPUs (Intel Xeon).", "Our DFT code, r²SCAN DFPT Γ-point phonons, permittivity and Born charges with their ground state (56 atoms, 24 k-points, further k-points of its own for the field's response): 1.9 min on 16 vCPUs (Intel Xeon).", "pydefect, finite-size charge corrections, 14 runs: 2 to 5 s each on 4 vCPUs, summing to 37 s.", "Its runs, timed or not, include those on the perfect crystal, and the semilocal search for the defect's structures."]}}